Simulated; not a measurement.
{"title": "H(g) + CH₃* → CH₄(g), at a surface C atom on otherwise H-covered 4H-SiC(000-1)", "sort": "abstraction by a radical", "process": "epitaxy on 4H-SiC from the vapour, or its doping, pretreatment or contamination", "equation": "H(g) + CH₃* → CH₄(g)", "surface": "H-covered 4H-SiC(000-1): the face that ends in C. Each dangling bond bears H, except at the reacting site. The site is two neighbouring top atoms (C and C), of which the first bears CH₃ and the second H. The step takes place at the first of those two atoms. In the equation, * marks a group on the surface.", "molecules": ["atomic hydrogen"], "series": [{"series": "abstraction by a radical, as the reaction changes (crystal: 4H-SiC; face: (000-1); cover of the other sites: H; other atom's group: H; at a surface C atom)", "what_changes": "the reaction", "here": "H(g) + CH₃* → CH₄(g)"}, {"series": "abstraction by a radical, as the face changes (reaction: H(g) + CH₃* → CH₄(g); crystal: 4H-SiC; cover of the other sites: H; other atom's group: H)", "what_changes": "the face", "here": "(000-1), at a surface C atom"}], "method": {"slab": "The slab has 8 atomic layers, and was built at the bulk's r²SCAN+rVV10 lattice constants. Its lowest two layers are held, as is the underside's ending of H. The top's reconstruction and cover were chosen, and weren't tested against others. For this record DFT relaxed all but the 36 held atoms of the slab's 123 (Si₄₈C₄₉H₂₆), in a periodic cell of 10.65 by 10.65 Å at 120° (0.98 nm²) that is 27.5 Å high. Any DFT that went into making the slab beforehand, as for its lattice constants, was done in our DFT code, another plane-wave PAW code.", "dft": "Plane-wave PAW DFT in VASP 6.6.1, with a cutoff of 500 eV, a 2×2 mesh of k-points shifted from Γ by 0.5 and 0.5 of a step, Gaussian smearing of 0.02 eV and a dipole correction. Each gas is one molecule in a box, at the same cutoff. The PAW datasets are VASP's C_GW_new, H_GW and Si, whose projectors are applied in real space on slabs. Structures were converged on r²SCAN+rVV10's own forces, to 0.03 eV/Å unless a doubt says otherwise, by our optimiser, in which a learned potential only chooses the next point. Each energy is then a single point from a fresh start, with its total moment held at a whole number. Where a closed shell on a slab had orbitals that polarise easily, or a narrow gap, a start with opposed moments was tried too, and a triplet if that won, if the gap was narrow or, in r²SCAN+rVV10, if one atom had filled and empty levels close together. A molecule with a small gap was tried at other total moments. Other methods began from r²SCAN+rVV10's moments, and on a slab kept an open shell's total. The lowest state is given, and that search can miss a lower one. The values in HSE06-D3(BJ), rev-vdW-DF2 and RPBE are such single points on r²SCAN+rVV10's structures, and not those methods' own minima or saddles. RPBE has no dispersion term, so can put a state that dispersion binds, as it does a large adsorbed molecule, far too high. Short launches in RPBE start each run, seed its spins, and print the charges of r²SCAN+rVV10's orbitals, which they then hold still. Their energies and forces, of which VASP can warn, aren't used.", "search": "Paths were searched with the potential PET-MAD (PET-MAD-S 1.6, learned from r²SCAN without spin), with D3(BJ) added. From 1 choice of reacting atoms it relaxed 95 poses with the bonds half made, tried to climb from 1 of them to saddles, and drove the bonds from 10 other starts, and found 10 paths, repeats included. One of the lowest paths was then tried in DFT. Each saddle has a negative curvature in DFT, and was followed down on both sides. A lower path, or another reaction altogether, may exist. Any barrier between the gas and the path's start wasn't searched for in DFT.", "clusters": "A value “on a cluster” is the slab's in HSE06-D3(BJ), plus the named method's less HSE06-D3(BJ)'s on C2H13Si3, which is cut from each structure around the reacting atoms, with H on its 9 cut bonds. A gas is its own cluster. Those runs are PySCF's, all-electron and scalar-relativistic (X2C), with density fitting and no counterpoise correction. The functionals are in x2c-TZVPPall with added diffuse functions, and the VV10 and rVV10 terms are evaluated on densities that were converged without them. CCSD(T) is on restricted Hartree–Fock orbitals in x2c-TZVPPall, with a frozen core, and without the empty natural orbitals that MP2 and HSE06 hardly fill. MP2 adds those orbitals and the step to x2c-QZVPPall with diffuse functions, without extrapolating. Whatever the cluster leaves out, such as most of a molecule's binding by dispersion, stays the hybrid's. As a test of the cut, the change from r²SCAN+rVV10 to HSE06-D3(BJ) in the barrier differs by 0.01 eV between cluster and slab, or 1% of that value. In six other cases, ωB97M-V's values on a cluster lay a mean 0.07 eV (6%) from its values on the whole slab in our DFT code, mostly binding more, and 0.19 eV (25%) for one adsorption.", "zero_point_terms": "They are harmonic, from the vibrations of 9 atoms at and around the reacting bonds, with all the others held. Each is for r²SCAN+rVV10's own states, and needn't suit a method whose value is between others. DFT's are from central differences of 0.03 Å, which soften the turning of an X–H, so that a free H₂'s or HF's reads up to about 200i cm⁻¹. "}, "known_errors": ["This sort of step missed our check against measurements. Against 3 measured activation energies for an H atom to take hydrogen from silicon or diamond, with zero-point terms added and the lowest of our mechanisms for each, r²SCAN+rVV10 was off by 0.15 eV on average (131% of their mean size), and too low in each. Most of that error is diamond's, as silicon has almost no barrier. These checks, and any counts of repeated searches, are from calculations in our DFT code, another code. On our DFT code's structures for 81 cases, VASP's barriers and energies differed from that code's by a mean 0.016 eV in r²SCAN+rVV10 (1.4% of their mean size), by 0.009 eV or less in HSE06-D3(BJ) and RPBE (under 1%), and by 0.031 eV in rev-vdW-DF2 (3%). In the 38 quickest of 64 cases that were repeated whole, r²SCAN+rVV10's values differed by a median 0.013 eV (1%). But three of those searches ended with another path or site, and had values up to fourfold, or 1.5 eV, apart.", "In 94 random steps of this kind, a second search with two to four times the tries found a path more than 0.1 eV lower, or one with no barrier, in 6, where barriers averaged 1.0 eV. Six slower ones hadn't ended, and neither search can find a mechanism that wasn't among its routes.", "In our DFT code, a finer k-mesh moved barriers and reaction energies by under 0.01 eV on average (under 1%), and by 0.17 eV at most.", "Energies are electronic ones, extrapolated to no smearing, with no zero-point, thermal or entropy terms and no spin–orbit coupling. They hold for this slab and coverage, and the slab's size wasn't varied for this case."], "reacting_bonds": {"site_and_mechanism": "the radical bonds to the C atom", "bonds_to_form": ["H124–C120"], "bonds_to_break": ["C6–C120"]}, "outcome": "One saddle was found on the path.", "values": [{"quantity": "barrier", "definition": "The energy of the saddle less that of the path's start. That minimum lies above the reactants apart in ωB97M-V on a cluster, so there the rise from the gas is larger.", "eV": {"r²SCAN+rVV10": 0.95, "CCSD(T) on a cluster": 1.24, "HSE06-D3(BJ)": 1.14, "rev-vdW-DF2": 0.88, "RPBE": 0.96, "ωB97M-V on a cluster": 1.28}, "agreement": "The slab's 3 methods with dispersion span 0.26 eV, or 27% of r²SCAN+rVV10's value.", "zero_point_term_to_add_eV": {"r²SCAN+rVV10": 0.04}}, {"quantity": "saddle's energy from the gas", "definition": "The energy of the saddle less that of the reactants apart. It's negative where the saddle lies below the gas's level.", "eV": {"r²SCAN+rVV10": 0.92, "CCSD(T) on a cluster": 1.24, "HSE06-D3(BJ)": 1.14, "rev-vdW-DF2": 0.86, "RPBE": 0.99, "ωB97M-V on a cluster": 1.31}, "agreement": "The slab's 3 methods with dispersion agree on the sign, and span 0.28 eV, or 30% of r²SCAN+rVV10's value. RPBE, without dispersion, has the same sign as r²SCAN+rVV10.", "zero_point_term_to_add_eV": {"r²SCAN+rVV10": 0.05}}, {"quantity": "reverse barrier", "definition": "The energy of the saddle less that of the path's end.", "eV": {"r²SCAN+rVV10": 2.13, "CCSD(T) on a cluster": 2.3, "HSE06-D3(BJ)": 2.18, "rev-vdW-DF2": 2.01, "RPBE": 2.36, "ωB97M-V on a cluster": 2.34}, "agreement": "The slab's 3 methods with dispersion span 0.17 eV, or 8% of r²SCAN+rVV10's value.", "zero_point_term_to_add_eV": {"r²SCAN+rVV10": -0.12}}, {"quantity": "largest rise", "definition": "Each method's own largest rise from one state to a later one, between the reactants and the products, among the states that it calculated. In r²SCAN+rVV10 it's from the path's start to the saddle.", "eV": {"r²SCAN+rVV10": 0.95, "CCSD(T) on a cluster": 1.24, "HSE06-D3(BJ)": 1.14, "rev-vdW-DF2": 0.88, "RPBE": 0.99, "ωB97M-V on a cluster": 1.31}, "agreement": "The slab's 3 methods with dispersion span 0.26 eV, or 27% of r²SCAN+rVV10's value.", "zero_point_term_to_add_eV": {"r²SCAN+rVV10": 0.04}}, {"quantity": "adsorption energy", "definition": "The energy of the path's start less that of the reactants apart. It's negative where the gas binds, before it reacts. Only places near the reacting sites were searched.", "eV": {"r²SCAN+rVV10": -0.03, "CCSD(T) on a cluster": 0.0, "HSE06-D3(BJ)": -0.01, "rev-vdW-DF2": -0.02, "RPBE": 0.03, "ωB97M-V on a cluster": 0.03}, "agreement": "The slab's 3 methods with dispersion agree on the sign, and span 0.02 eV. ωB97M-V on a cluster has the opposite sign to r²SCAN+rVV10.", "zero_point_term_to_add_eV": {"r²SCAN+rVV10": 0.02}}, {"quantity": "reaction energy", "definition": "The energy of the products apart less that of the reactants apart. It's negative where the step releases energy. The surface after was relaxed from this path's end, and may not be in its lowest form.", "eV": {"r²SCAN+rVV10": -1.07, "CCSD(T) on a cluster": -0.89, "HSE06-D3(BJ)": -0.86, "rev-vdW-DF2": -1.01, "RPBE": -1.45, "ωB97M-V on a cluster": -0.87}, "agreement": "The slab's 3 methods with dispersion agree on the sign, and span 0.21 eV, or 20% of r²SCAN+rVV10's value. RPBE, without dispersion, has the same sign as r²SCAN+rVV10.", "zero_point_term_to_add_eV": {"r²SCAN+rVV10": 0.16}}, {"quantity": "reaction energy before anything leaves", "definition": "The energy of the path's end less that of the reactants apart.", "eV": {"r²SCAN+rVV10": -1.21, "CCSD(T) on a cluster": -1.05, "HSE06-D3(BJ)": -1.04, "rev-vdW-DF2": -1.15, "RPBE": -1.37, "ωB97M-V on a cluster": -1.03}, "agreement": "The slab's 3 methods with dispersion agree on the sign, and span 0.17 eV, or 14% of r²SCAN+rVV10's value. RPBE, without dispersion, has the same sign as r²SCAN+rVV10.", "zero_point_term_to_add_eV": {"r²SCAN+rVV10": 0.17}}, {"quantity": "desorption energy of what leaves", "definition": "The energy of the products apart less that of the path's end. It includes the surface's relaxation afterwards, and no barrier to it was searched for.", "eV": {"r²SCAN+rVV10": 0.14, "CCSD(T) on a cluster": 0.16, "HSE06-D3(BJ)": 0.18, "rev-vdW-DF2": 0.15, "RPBE": -0.08, "ωB97M-V on a cluster": 0.17}, "agreement": "The slab's 3 methods with dispersion agree on the sign, and span 0.04 eV, or 29% of r²SCAN+rVV10's value. RPBE, without dispersion, has the opposite sign to r²SCAN+rVV10.", "zero_point_term_to_add_eV": {"r²SCAN+rVV10": -0.01}}], "rate_constants": {"about": "log₁₀ of rates in s⁻¹ over one saddle at one site, by harmonic transition-state theory. Each takes its method's energies, and r²SCAN+rVV10's quantum vibrations of the atoms that the zero-point terms cover, with those under 50 cm⁻¹ raised to that. The spread is that of the methods with dispersion. It isn't the whole error, since tunnelling, other paths, anharmonic motion and the other atoms' entropy are left out. None is given where a barrier is too low for the theory, or from a molecule that the method binds by under 3kT. They haven't been checked against measurements, and aren't rates of growth or etching.", "tables": [{"of": "From the gas over the saddle. It's for a free site and an ideal gas at 1 Torr, and holds while adsorbed molecules mostly desorb again. None is given where they would mostly fill the site.", "rates": [{"celsius": 1100, "log10_per_second": {"r²SCAN+rVV10": 2.0, "CCSD(T) on a cluster": 0.8, "HSE06-D3(BJ)": 1.2, "rev-vdW-DF2": 2.2, "RPBE": 1.7, "ωB97M-V on a cluster": 0.5}, "spread_in_decades": 1.7}, {"celsius": 1350, "log10_per_second": {"r²SCAN+rVV10": 2.5, "CCSD(T) on a cluster": 1.5, "HSE06-D3(BJ)": 1.9, "rev-vdW-DF2": 2.7, "RPBE": 2.3, "ωB97M-V on a cluster": 1.3}, "spread_in_decades": 1.4}, {"celsius": 1600, "log10_per_second": {"r²SCAN+rVV10": 3.0, "CCSD(T) on a cluster": 2.1, "HSE06-D3(BJ)": 2.4, "rev-vdW-DF2": 3.1, "RPBE": 2.8, "ωB97M-V on a cluster": 1.9}, "spread_in_decades": 1.2}]}]}, "notes": ["HSE06-D3(BJ)'s exact exchange is on VASP's coarser grid (PRECFOCK = Fast). "], "states": {"about": "All of these are r²SCAN+rVV10's, unless a key names another method. An atom's number is its place in the cell, and a bonded neighbour is any atom within about 1.3 times the sum of the covalent radii, which at a saddle can be a mere contact. Energies count from the surface before the step, with any arriving gas far away. An imaginary wavenumber is from DFT's curvature along a direction that the optimiser's model gave, so its size is roughly a lower limit. Stiff vibrations are the harmonic ones above 1300 cm⁻¹, of the atoms around the reacting bonds alone. An atom's moment is that within its Voronoi cell. A slab's gap and edges are those of the whole thin slab at its k-points, surface states and underside included, so they aren't the material's own. Those points omit Γ, so they can overstate even the slab's gap, and serve only to compare states. Where a molecule has no bound empty level, its LUMO is a state of its box. The dipole is the whole cell's, and is positive where its positive end is on top. Bader's charges are from VASP's smooth valence density, in basins that critic2 found, and in tests lay up to 0.23 e from those of our DFT code (about 6% of Si's, and 10% of H's). ", "in_order": [{"state": "the surface before the step", "is": "a minimum", "lengths_Å": {"C6–C120": 1.55}, "stiff_vibrations_per_cm": [1383, 1482, 1484, 2980, 3041, 3042], "bonded_neighbours_Å": {"C6": "C120 1.55, Si17 1.88, Si20 1.88, Si16 1.88", "C120": "H121 1.10, H122 1.10, H123 1.10, C6 1.55"}, "bader_charges_e": {"C6": -2.04, "C120": 0.0}, "gap_eV": {"r²SCAN+rVV10": 3.22, "HSE06-D3(BJ)": 3.8}, "band_edges_from_the_vacuum_eV": {"r²SCAN+rVV10": {"highest_filled": -4.23, "lowest_empty": -1.01}, "HSE06-D3(BJ)": {"highest_filled": -4.62, "lowest_empty": -0.81}}, "dipole_e_Å": 1.08}, {"state": "the arriving gas", "is": "an atom of H", "bonded_neighbours_Å": {"H124": "none"}, "bader_charges_e": {"H124": 0.0}, "moments_muB": {"molecule": 1.0, "H124": 1.0}}, {"state": "the path's start", "is": "a minimum", "energy_eV": -0.03, "lengths_Å": {"H124–C120": 2.88, "C6–C120": 1.55}, "stiff_vibrations_per_cm": [1376, 1479, 1482, 2978, 3034, 3036], "bonded_neighbours_Å": {"C6": "C120 1.55, Si20 1.88, Si17 1.88, Si16 1.88", "C120": "H123 1.10, H121 1.10, H122 1.10, C6 1.55", "H124": "none"}, "bader_charges_e": {"C6": -2.04, "C120": 0.0, "H124": 0.0}, "moments_muB": {"cell": 1.0, "H124": 0.97}, "gap_eV": {"r²SCAN+rVV10": 1.79, "HSE06-D3(BJ)": 3.63}, "dipole_e_Å": 1.06}, {"state": "the saddle", "is": "a saddle", "energy_eV": 0.92, "lengths_Å": {"H124–C120": 1.5, "C6–C120": 1.9}, "angles_deg": {"C6–C120–H124": 180}, "imaginary_wavenumber_per_cm": 1278, "stiff_vibrations_per_cm": [1361, 1364, 3047, 3225, 3228], "bonded_neighbours_Å": {"C6": "Si20 1.86, Si17 1.86, Si16 1.86, C120 1.90", "C120": "H123 1.08, H121 1.08, H122 1.08, C6 1.90", "H124": "none"}, "bader_charges_e": {"C6": -2.13, "C120": -0.12, "H124": -0.06}, "moments_muB": {"cell": 1.0, "H124": 0.56, "C6": 0.34}, "gap_eV": {"r²SCAN+rVV10": 2.15, "HSE06-D3(BJ)": 2.6}, "dipole_e_Å": 0.92}, {"state": "the path's end", "is": "a minimum", "energy_eV": -1.21, "lengths_Å": {"H124–C120": 1.09, "C6–C120": 3.37}, "bonded_neighbours_Å": {"C6": "Si20 1.84, Si17 1.84, Si16 1.84", "C120": "H121 1.09, H123 1.09, H122 1.09, H124 1.09", "H124": "C120 1.09"}, "bader_charges_e": {"C6": -2.2, "C120": -0.02, "H124": 0.0}, "moments_muB": {"cell": 1.0, "C6": 0.72}, "gap_eV": {"r²SCAN+rVV10": 1.36, "HSE06-D3(BJ)": 2.02}, "dipole_e_Å": 1.04}, {"state": "the surface after the step", "is": "a minimum", "bonded_neighbours_Å": {"C6": "Si20 1.84, Si17 1.84, Si16 1.84"}, "bader_charges_e": {"C6": -2.21}, "moments_muB": {"cell": 1.0, "C6": 0.74}, "gap_eV": {"r²SCAN+rVV10": 1.29, "HSE06-D3(BJ)": 1.93}, "band_edges_from_the_vacuum_eV": {"r²SCAN+rVV10": {"highest_filled": -4.28, "lowest_empty": -2.99}, "HSE06-D3(BJ)": {"highest_filled": -4.64, "lowest_empty": -2.71}}, "dipole_e_Å": 1.06}, {"state": "the leaving gas", "is": "a molecule of CH₄", "lengths_Å": {"H124–C120": 1.09}, "bonded_neighbours_Å": {"C120": "H122 1.09, H123 1.09, H121 1.09, H124 1.09", "H124": "C120 1.09"}, "bader_charges_e": {"C120": 0.04, "H124": -0.01}, "homo_lumo_gap_eV": {"r²SCAN+rVV10": 9.68, "HSE06-D3(BJ)": 10.15}}]}, "structures": {"about": "Positions in Å of the reacting groups and the atoms that hold them, with the vacuum along +z. The slab is periodic in its plane, so two bonded atoms may be printed a cell apart. The minima and saddles are r²SCAN+rVV10's.", "the path's start": "C6 3.55 3.08 15.69; Si16 4.44 1.54 15.04; Si17 1.78 3.08 15.04; Si20 4.44 4.61 15.04; C120 3.55 3.07 17.24; H121 3.04 3.96 17.65; H122 3.04 2.19 17.65; H123 4.57 3.07 17.65; H124 3.54 3.02 20.11", "the saddle": "C6 3.55 3.07 15.62; Si16 4.44 1.54 15.05; Si17 1.78 3.07 15.05; Si20 4.44 4.61 15.05; C120 3.55 3.07 17.52; H121 3.01 4.01 17.62; H122 3.01 2.14 17.62; H123 4.63 3.07 17.62; H124 3.55 3.07 19.02", "the path's end": "C6 3.55 3.07 15.48; Si16 4.45 1.53 15.05; Si17 1.76 3.07 15.05; Si20 4.44 4.62 15.05; C120 3.55 3.08 18.86; H121 3.04 3.97 18.49; H122 3.04 2.19 18.48; H123 4.58 3.08 18.48; H124 3.56 3.08 19.95"}, "run_times": ["relaxations with the learned potential PET-MAD and D3(BJ) (123 atoms): 30 s on 8 vCPUs (AMD EPYC).", "search for the step's paths with the learned potential PET-MAD and D3(BJ) (124 atoms): 572 s on 16 vCPUs (AMD EPYC).", "single points of a molecule or a capped cluster in HSE06-D3(BJ), ωB97M-V, r²SCAN+rVV10, in a triple-zeta basis, in PySCF, 7 runs (1 to 18 atoms): 4 to 222 s each on 8 vCPUs (Intel Xeon).", "CCSD(T) of a molecule or a capped cluster in a triple-zeta basis, with MP2 in a quadruple-zeta one, in PySCF, 3 runs (1 to 17 atoms): 3 to 80 s each on 8 vCPUs (AMD EPYC, Intel Xeon).", "CCSD(T) of a molecule or a capped cluster in a triple-zeta basis, with MP2 in a quadruple-zeta one, in PySCF, 4 runs (13 to 18 atoms): 137 to 655 s each on 16 vCPUs (AMD EPYC, Intel Xeon)."]}